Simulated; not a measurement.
{"formula": "Na2LuWO4(PO4)", "space_group": "Ibca", "property": "refractive index and optical absorption", "method": {"name": "r²SCAN by independent particles, moved to HSE06's gap, without excitons, local fields, phonons or spin–orbit coupling", "program": "dft", "known_error": "In our tests on 54 crystals with direct gaps over 1.2 eV, it missed the refractive index measured below the gap by 3% on average, while Abbe numbers were about a quarter too high, and absorption near the edge was often only half the measured."}, "notes": ["If p, d or f levels of W form a band edge, spin–orbit coupling mixes them, which can brighten a weak or forbidden transition, though not one that parity forbids, and can shrink the spread between polarisations.", "r²SCAN puts lutetium's filled 4f level too high, so it may form the valence top here or mix into it, where a real crystal's doesn't.", "The onsets share the error of HSE06's gap. In our tests on 35 oxides of early transition metals to which it gave over 4 eV, HSE06's gap was always wider than the measured one, mostly an edge of absorption, by 1.0 eV on average.", "Coordinates of k are in the reciprocal axes of the conventional cell.", "The remaining notes are on the crystal's structure and ground state.", "In a wide-gap oxide of Ti, V, Nb, Ta, Mo or W, the gap in r²SCAN is typically 0 to 15% below the measured edge of absorption, by our tests."], "values": {"refractive_index_at_long_wavelengths": 1.72, "electronic_permittivity": 2.95, "refractive_index_at_589_nm": 1.74, "refractive_index_at_589_nm_by_polarisation": {"along a": 1.72, "along b": 1.76, "along c": 1.73}, "birefringence_at_long_wavelengths": 0.038, "birefringence_at_589_nm": 0.04, "abbe_number": 49, "onset_of_direct_absorption_at_1_per_μm_eV": 6.51, "onset_above_band_gap_eV": 0.05, "onset_of_direct_absorption_at_10_per_μm_eV": 6.82, "direct_absorption_at_589_nm_per_μm": 0, "efficiency_of_an_ideal_solar_cell_0.5_μm_thick_by_direct_absorption_percent": 0.0}, "structure": {"cell": {"a": 6.776, "b": 11.983, "c": 17.966}, "sites": [["Na", "16f", 0.0055, 0.0573, 0.1542], ["Lu", "8d", 0.25, 0.3211, 0], ["W", "8e", 0, 0.25, 0.324], ["P", "8d", 0.25, 0.0679, 0], ["O", "16f", 0.041, 0.1292, 0.7697], ["O", "16f", 0.0728, 0.1484, 0.0065], ["O", "16f", 0.2146, 0.2268, 0.3804], ["O", "16f", 0.2409, 0.0086, 0.5683]], "relaxed_in": "r²SCAN", "starting_structure": "a calculated one from the Materials Project"}, "ground_state": {"method": "r²SCAN", "program": "dft", "energy_above_hull_meV_per_atom": 21, "magnetic_order": "none"}, "notes_on_the_results": {"notes": ["Every transition is moved up by 1.17 eV, which makes the least direct gap 6.46 eV, as in HSE06. That is also its band gap.", "The transition across r²SCAN's least direct gap, at the zone-boundary point k = (0, 0, 1), is forbidden or nearly so: its Kane energy 2|p|²/m is under 0.01 eV. The first transition at that point whose mean Kane energy is 1 eV or more lies 0.47 eV higher.", "Some polarisation reaches 1 per μm at 6.50 eV, and at 6.60 eV all of them do, a spread of 0.10 eV. By axis, it is first reached at 6.50 eV along a, 6.60 eV along b and 6.50 eV along c.", "Up to 13 eV, the mean ε₂, smoothed by 0.1 eV, has peaks of 4.0 at 7.2 eV, 2.8 at 8.9 eV and 4.8 at 10.9 eV."]}, "run_times": {"this_property": ["HSE06 single point with band energies (52 atoms, 16 k-points, bands at 3 k-points): 92 s on 32 vCPUs (Intel Xeon).", "r²SCAN single point with independent-particle optics (52 atoms, 24 k-points, 12-point k-mesh for the optics, 415 bands, k·p interpolation between the k-points): 54 s on 16 vCPUs (AMD EPYC).", "r²SCAN single point with independent-particle optics (52 atoms, 24 k-points, 1 k-point for the optics, 138 empty bands): 23 s on 16 vCPUs (AMD EPYC).", "Together these used 70 vCPU-minutes."]}}